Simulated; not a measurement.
{"formula": "YC", "space_group": "C2/m", "property": "plasma frequency and Fermi velocity", "method": {"name": "r²SCAN+rVV10", "program": "The DFT code and BoltzTraP2 26.3.1", "known_error": "In our tests on 28 metals, its plasma frequencies missed the measured ones by 13% in the median and were mostly too high, most of all in the magnets Fe and FeSn, at 1.7 and 2.6 times the measured."}, "notes": ["BoltzTraP2 interpolated the bands from 1139 irreducible k-points. The sums over the Fermi surface are at 300 K, without spin–orbit coupling. The plasma frequency is Drude's, unscreened. All electrons are taken to have one mean free path λ, which isn't calculated. Correlations that make electrons heavier are left out.", "These are the figures of the magnetic order that is given, and can change much with that order."], "caution": "The crystal's structure or ground state is in some doubt; see the notes after the results.", "structure": {"cell": {"a": 12.123, "b": 3.529, "c": 8.871, "beta": 131.07}, "sites": [["Y", "4i", 0.0633, 0, 0.367], ["Y", "4i", 0.2999, 0, 0.8879], ["C", "4i", 0.3798, 0, 0.2062], ["C", "4i", 0.4241, 0, 0.4012]], "relaxed_in": "r²SCAN+rVV10", "starting_structure": "a calculated one from the Open Quantum Materials Database"}, "values": {"plasma_frequency_eV": 2.96, "rms_fermi_velocity_1e5_m_per_s": 3.55, "resistivity_times_mean_free_path_1e-16_ohm_m2": 21.3, "lowest_plasma_frequency_eV": 2.73, "highest_plasma_frequency_eV": 3.07, "resistivity_times_mean_free_path_along_best_axis_1e-16_ohm_m2": 19.5, "resistivity_times_mean_free_path_along_worst_axis_1e-16_ohm_m2": 24.0, "spin_polarisation_of_current_percent": -13}, "ground_state": {"method": "r²SCAN+rVV10", "program": "dft", "energy_above_hull_meV_per_atom": 107, "magnetic_order": "ferromagnetic", "kind_of_order_is_decided_in_this_method": false}, "notes_on_the_results": {"notes": ["The plasma frequency is 3.07 eV at 9° from a, 3.06 along b and 2.73 at 9° from the normal to the ab plane, with a root mean square of 2.96.", "The resistivity times λ is 19.5 × 10⁻¹⁶ Ω m² along b, 20.8 along a and 24.0 normal to the ab plane, with a harmonic mean of 21.3.", "The mean plasma frequency is 1.95 eV for the majority spin and 2.22 eV for the minority spin, which add in squares. In these sums the two spins have 0.26 and 0.21 states per eV and atom, with root-mean-square velocities of 3.17 and 3.97 × 10⁵ m/s. With one relaxation time, the current's spin polarisation is 13%, in favour of the minority spin.", "The remaining notes are on the crystal's structure and ground state.", "The magnetic order is undecided, since no order with opposed spins was tried. DFT often gives a metal weak moments that the real one lacks, so this one's may not be real."]}, "run_times": {"this_property": ["r²SCAN+rVV10 single point with band energies, 5 runs (8 atoms, 648 k-points, spin-polarised): from 22 s (bands at 148 k-points) to 52 s (bands at 1,139 k-points) on 16 vCPUs (AMD EPYC), summing to 2.5 min.", "BoltzTraP2, band interpolation and Boltzmann transport, 3 runs (8 atoms): from 3 s (7 bands, 148 irreducible k-points) to 7 s (9 bands, 1,139 irreducible k-points) on 4 vCPUs (AMD EPYC), summing to 14 s.", "Together these used 41 vCPU-minutes."]}}